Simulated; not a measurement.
{"formula": "Co2FeSi", "space_group": "Fm-3m", "property": "pair of antisites", "of": {"defect": "Co and Fe on each other's sites", "charge": 0}, "method": {"name": "r²SCAN supercell, relaxed in a fixed cell", "program": "dft", "known_error": "It wasn't checked against measurement; in seven tests a larger cell changed it by up to 0.34 eV, and may change it by more where the two atoms aren't neighbours or leave their sites."}, "notes": ["Two nearby atoms of unlike elements, from among Co, Fe and Si, were exchanged in a ferromagnetic supercell of 64 atoms that repeats every 9.7 Å, and all atoms were relaxed in the fixed cell.", "The remaining notes are on the crystal's structure and ground state.", "r²SCAN can give a metal moments that are too large, or that the real one lacks, and can choose the wrong order."], "structure": {"cell": {"a": 5.6}, "sites": [["Co", "8c", 0.25, 0.25, 0.25], ["Fe", "4a", 0, 0, 0], ["Si", "4b", 0.5, 0.5, 0.5]], "relaxed_in": "r²SCAN", "starting_structure": "a calculated one from the Materials Project"}, "values": {"energy_to_exchange_two_nearby_atoms_eV": 0.66}, "ground_state": {"method": "r²SCAN", "program": "dft", "energy_above_hull_meV_per_atom": 0, "magnetic_order": "ferromagnetic"}, "notes_on_the_results": {"notes": ["The cheapest pair is Co–Fe (2.43 Å), whose exchange takes 0.66 eV.", "The mean distance to the atoms that were nearest to each site goes from 2.43 to 2.41 Å with Fe on Co's site (3 Fe, 1 Co and 4 Si) and from 2.43 to 2.45 Å with Co on Fe's site (1 Fe and 7 Co).", "The exchanged atoms' moments: Fe +2.0 μB, against +3.1 on its own site; Co +1.6 μB, against +1.5 on its own site. Each is counted in a sphere whose size follows the atom's shortest bond, so part of a change can come from that. It changes the crystal's net moment by −3.60 μB.", "A learned potential (PET-OMat) gave DFT its first guesses, and found no other low minimum by pushing the atoms around this pair, leaving aside any in which it goes back. Also relaxed: Fe–Si (2.80 Å), 0.61 eV higher. A further pair was relaxed only with that potential, which puts Co–Si (2.43 Å) higher, though it can misrank them."]}, "run_times": {"this_property": ["The learned potential PET-OMat, relaxations of a supercell with an antisite pair (64 atoms, 3 defect positions): 33 s on 16 vCPUs (AMD EPYC).", "r²SCAN relaxation in a fixed cell, 3 runs (64 atoms, 3×3×3 k-mesh, spin-polarised): from 6.0 min (4 steps) to 16 min (6 steps) on 16 vCPUs, summing to 29 min.", "r²SCAN single point, 3 runs (64 atoms, spin-polarised): from 3.1 min (3×3×3 k-mesh) to 19 min (6×6×6 k-mesh) on 16 vCPUs (AMD EPYC), summing to 29 min.", "r²SCAN single point (64 atoms, 3×3×3 k-mesh, spin-polarised): 7.3 min on 32 vCPUs (AMD EPYC).", "r²SCAN single point, 2 runs (4 atoms, spin-polarised): 4 s (432 k-points) and 10 s (3,456 k-points) on 4 vCPUs (AMD EPYC).", "r²SCAN single point, with its SCF unconverged (64 atoms, 3×3×3 k-mesh, spin-polarised): 6.8 min on 16 vCPUs (AMD EPYC).", "Together these used 21 vCPU-hours.", "Its runs, timed or not, include those on the perfect crystal."]}}